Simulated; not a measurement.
{"formula": "MgSiP2", "space_group": "I-42d", "property": "formation and cohesive energy", "units": {"formation energy": "eV per atom", "cohesive energy": "eV per atom"}, "notes": ["These energies are for 0 K, without zero-point motion, and without spin–orbit coupling unless their method names it.", "The starting structure is a calculated one from the Open Quantum Materials Database, with 8 atoms in the primitive cell.", "A method without structure_from relaxed the crystal itself. Its time sums all of its runs on this crystal, with any search of magnetic orders. A method with structure_from starts from that ground state, whose runs its time leaves out, and so does one with relaxed_again_from, which then relaxes the crystal by its own method. Runs on elements and free atoms, which many crystals share, are mostly left out too. Machines differ, so like runs' times can differ severalfold. K-points are counted before symmetry."], "calculated": {"the local density approximation": [{"method": "LDA", "program": "our DFT code", "notes": ["Its PAW files were made for PBE, and in tests two programs' LDA formation energies typically differed by 0.01 eV per atom, and by 0.02 in oxides."], "values": {"formation energy": -0.43}, "vCPU_hours": 0.061, "longest_run": "Our DFT code, LDA relaxation (8 atoms, 75 k-points, 4 steps): 21 s on 4 vCPUs (Intel Xeon)"}], "GGAs": [{"method": "AM05", "program": "VASP 6.6.1", "values": {"formation energy": -0.4}}, {"method": "BLYP", "program": "our DFT code", "values": {"formation energy": -0.535}, "vCPU_hours": 0.087, "longest_run": "Our DFT code, BLYP relaxation (8 atoms, 75 k-points, 7 steps): 38 s on 4 vCPUs (Intel Xeon)"}, {"method": "PBE", "program": "VASP 6.6.1", "values": {"formation energy": -0.443}}, {"method": "PBE", "program": "our DFT code", "values": {"formation energy": -0.445}, "vCPU_hours": 0.053, "longest_run": "Our DFT code, PBE relaxation (8 atoms, 75 k-points, 4 steps): 14 s on 4 vCPUs (Intel Xeon)"}, {"method": "PBEsol", "program": "our DFT code", "values": {"formation energy": -0.418}, "vCPU_hours": 0.058, "longest_run": "Our DFT code, PBEsol relaxation (8 atoms, 75 k-points, 5 steps): 18 s on 4 vCPUs (Intel Xeon)"}, {"method": "PBEsol", "program": "VASP 6.6.1", "values": {"formation energy": -0.415}}, {"method": "revPBE", "program": "our DFT code", "values": {"formation energy": -0.437}, "vCPU_hours": 0.056, "longest_run": "Our DFT code, revPBE relaxation (8 atoms, 75 k-points, 5 steps): 19 s on 4 vCPUs (Intel Xeon)"}, {"method": "RPBE", "program": "our DFT code", "values": {"formation energy": -0.434}, "vCPU_hours": 0.062, "longest_run": "Our DFT code, RPBE relaxation (8 atoms, 75 k-points, 5 steps): 20 s on 4 vCPUs (Intel Xeon)"}], "GGAs with dispersion forces": [{"method": "BEEF-vdW", "program": "VASP 6.6.1", "values": {"formation energy": -0.463}}, {"method": "optB86b-vdW", "program": "VASP 6.6.1", "values": {"formation energy": -0.449}}, {"method": "optB88-vdW", "program": "VASP 6.6.1", "values": {"formation energy": -0.494}}, {"method": "PBE+D3", "program": "our DFT code", "values": {"formation energy": -0.431}, "vCPU_hours": 0.061, "longest_run": "Our DFT code, PBE+D3 relaxation (8 atoms, 75 k-points, 6 steps): 20 s on 4 vCPUs (Intel Xeon)"}, {"method": "rev-vdW-DF2", "program": "VASP 6.6.1", "values": {"formation energy": -0.451}}, {"method": "revPBE+D3", "program": "our DFT code", "values": {"formation energy": -0.405}, "vCPU_hours": 0.066, "longest_run": "Our DFT code, revPBE+D3 relaxation (8 atoms, 75 k-points, 6 steps): 23 s on 4 vCPUs (Intel Xeon)"}, {"method": "rVV10", "program": "VASP 6.6.1", "values": {"formation energy": -0.462}}, {"method": "vdW-DF-cx", "program": "VASP 6.6.1", "values": {"formation energy": -0.429}}, {"method": "vdW-DF2", "program": "VASP 6.6.1", "values": {"formation energy": -0.544}}, {"method": "vdW-DF3-opt2", "program": "VASP 6.6.1", "values": {"formation energy": -0.447}}], "meta-GGAs": [{"method": "LAK", "program": "VASP 6.6.1", "values": {"formation energy": -0.541}}, {"method": "MS2", "program": "VASP 6.6.1", "values": {"formation energy": -0.506}}, {"method": "OFR2", "program": "VASP 6.6.1", "notes": ["In our tests this functional took one or more elements, which it isn't run on, to energies that seem too low by over 0.1 eV per atom. A compound could do the same."], "values": {"formation energy": -0.454}}, {"method": "revTPSS", "program": "VASP 6.6.1", "notes": ["In our tests this functional took one or more elements, which it isn't run on, to energies that seem too low by over 0.1 eV per atom. A compound could do the same."], "values": {"formation energy": -0.456}}, {"method": "r²SCAN", "program": "our DFT code", "values": {"formation energy": -0.527, "cohesive energy": 3.81}, "vCPU_hours": 0.041, "longest_run": "Our DFT code, r²SCAN single point (8 atoms, 75 k-points, spin-polarised): 11 s on 4 vCPUs (AMD EPYC)"}, {"method": "r²SCAN", "program": "VASP 6.6.1", "values": {"formation energy": -0.526, "cohesive energy": 3.82}}, {"method": "r²SCAN", "program": "ABINIT 10.8.3", "values": {"formation energy": -0.533}}, {"method": "r²SCAN+D3", "program": "our DFT code", "values": {"formation energy": -0.525}, "vCPU_hours": 0.1, "longest_run": "Our DFT code, r²SCAN+D3 relaxation (8 atoms, 75 k-points, 4 steps): 28 s on 4 vCPUs (Intel Xeon)"}, {"method": "r²SCAN+D4", "program": "our DFT code", "values": {"formation energy": -0.532}, "vCPU_hours": 0.11, "longest_run": "Our DFT code, r²SCAN+D4 relaxation (8 atoms, 75 k-points, 4 steps): 28 s on 4 vCPUs (Intel Xeon)"}, {"method": "r²SCAN+rVV10", "program": "our DFT code", "values": {"formation energy": -0.518, "cohesive energy": 3.95}, "vCPU_hours": 0.2, "longest_run": "Our DFT code, r²SCAN+rVV10 relaxation (8 atoms, 75 k-points, 4 steps): 66 s on 4 vCPUs (Intel Xeon)"}, {"method": "r²SCAN-L", "program": "VASP 6.6.1", "notes": ["In our tests this functional took one or more elements, which it isn't run on, to energies that seem too low by over 0.1 eV per atom. A compound could do the same."], "values": {"formation energy": -0.494}}, {"method": "SCAN", "program": "VASP 6.6.1", "values": {"formation energy": -0.527}}], "hybrid functionals": [{"method": "B3LYP", "program": "our DFT code", "values": {"formation energy": -0.589}, "vCPU_hours": 0.4, "longest_run": "Our DFT code, B3LYP relaxation (8 atoms, 32 k-points, 4 steps): 51 s on 16 vCPUs (AMD EPYC)"}, {"method": "HSE06", "program": "our DFT code", "values": {"formation energy": -0.503}, "vCPU_hours": 0.29, "longest_run": "Our DFT code, HSE06 relaxation (8 atoms, 32 k-points, 3 steps): 28 s on 16 vCPUs (AMD EPYC)"}, {"method": "HSE06", "program": "VASP 6.6.1", "values": {"formation energy": -0.503}}, {"method": "HSE06+D3", "program": "our DFT code", "values": {"formation energy": -0.495}, "vCPU_hours": 1.2, "longest_run": "Our DFT code, HSE06+D3 relaxation (8 atoms, 32 k-points, 4 steps): 2.3 min on 16 vCPUs (AMD EPYC)"}, {"method": "HSEsol", "program": "our DFT code", "values": {"formation energy": -0.491}, "vCPU_hours": 0.93, "longest_run": "Our DFT code, HSEsol relaxation (8 atoms, 32 k-points, 4 steps): 2.3 min on 16 vCPUs (AMD EPYC)"}, {"method": "PBE0", "program": "our DFT code", "values": {"formation energy": -0.509}, "vCPU_hours": 0.45, "longest_run": "Our DFT code, PBE0 relaxation (8 atoms, 32 k-points, 4 steps): 55 s on 16 vCPUs (Intel Xeon)"}, {"method": "r²SCAN0", "program": "our DFT code", "values": {"formation energy": -0.554}, "vCPU_hours": 0.37, "longest_run": "Our DFT code, r²SCAN0 relaxation (8 atoms, 32 k-points, 4 steps): 44 s on 16 vCPUs (Intel Xeon)"}, {"method": "r²SCANh", "program": "our DFT code", "values": {"formation energy": -0.539}, "vCPU_hours": 0.46, "longest_run": "Our DFT code, r²SCANh relaxation (8 atoms, 32 k-points, 4 steps): 52 s on 16 vCPUs (Intel Xeon)"}]}, "notes_on_the_results": {"notes_on_several_methods": [{"methods": ["MS2", "OFR2", "revTPSS", "r²SCAN in our DFT code", "r²SCAN-L", "HSE06 in our DFT code"], "note": "Its formation energy is from hcp Mg (space group P6_3/mmc), Si (space group Fd-3m) and black P (space group Cmce; measured enthalpies usually start from red P or else from white P, which lies higher)."}]}}